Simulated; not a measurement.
{"formula": "Mg2B", "space_group": "R3m", "property": "surface energy and work function", "of": {"face": "(1 0 -1 1)", "terminations": ["B, with Mg at 0.56 Å beneath it as cut", "Mg, with Mg at 0.27 Å and Mg at 0.69 Å beneath it as cut"]}, "method": {"name": "r²SCAN on a slab", "program": "dft", "known_error": "In our r²SCAN tests, work functions were 0.2 eV too low on average and up to 0.7 (37 faces of 16 crystals), and five elements' mean surface energies within 21% of measurement; compounds' are untested."}, "notes": ["The surface stress is rough: in our test on one face of a metal, it went from 0.8 to 1.9 N/m with the mesh and the thickness.", "The cut breaks 31.4 Mg–Mg (3.14 to 3.19 Å), 17.1 Mg–B (2.45 Å) and 2.9 B–B (1.81 Å) bonds per nm², for the two new faces together.", "The slab's two sides differ, so its energy and stress are their means, and any pair of numbers is in the order of the terminations.", "The slab is bare and stoichiometric. A learned potential (PET-OMat) chose its cut and starting positions, from which r²SCAN relaxed it, with its middle held. A reconstruction may have been missed, and no other thickness was tried."], "structure": {"cell": {"a": 3.143, "c": 33.3}, "sites": [["Mg", "3a", 0, 0, 0], ["Mg", "3a", 0, 0, 0.0989], ["Mg", "3a", 0, 0, 0.2548], ["Mg", "3a", 0, 0, 0.5108], ["B", "3a", 0, 0, 0.3828], ["B", "3a", 0, 0, 0.7162]], "relaxed_in": "r²SCAN", "starting_structure": "a calculated one from the Alexandria database", "slab": {"atoms": 30, "thickness_A": 13.6, "surface_cell": {"a": 3.14, "b": 11.25, "gamma": 97.9}}}, "values": {"mean_surface_energy_J_per_m2": 1.11, "work_function_eV": [3.89, 3.39], "mean_tensile_surface_stress_averaged_over_directions_N_per_m": 0.8, "outer_atoms_move_out_from_slab_middle_A": [{"B": -0.44}, {"Mg": -0.01}]}, "ground_state": {"method": "r²SCAN", "program": "dft", "energy_above_hull_meV_per_atom": 22, "magnetic_order": "none"}, "notes_on_the_results": {"notes": ["Another cut of this face gives 1.07 J/m², as the mean of its two sides.", "The remaining notes are on the crystal's structure and ground state.", "The crystal's relaxation began in space group Cm with 6 atoms in the primitive cell, and ended within 0.03 Å of the higher symmetry of space group R3m."]}, "run_times": {"this_property": ["The learned potential PET-OMat, first guess at the structure, which DFT may not use (6 atoms): 7 s on 4 vCPUs (Intel Xeon).", "The learned potential PET-OMat, screening and relaxations of candidate slabs, 3 runs (at most 112 atoms): from 49 s (1 face) to 2.3 min (12 faces) on 16 vCPUs (Intel Xeon), summing to 4.2 min.", "r²SCAN relaxation in a fixed cell, 6 runs (cell with vacuum): from 6 s (6 atoms, 144 k-points, 4 steps) to 49 s (30 atoms, 48 k-points, 5 steps) on 16 vCPUs (AMD EPYC), summing to 3.0 min.", "r²SCAN single point, 2 runs (6 atoms, 324 k-points, cell with vacuum): 18 s each on 4 vCPUs (AMD EPYC).", "r²SCAN single point, 7 runs: from 15 s (6 atoms, 1,944 k-points) to 64 s (30 atoms, 90 k-points, cell with vacuum) on 16 vCPUs (AMD EPYC), summing to 4.6 min.", "Together these used 3.2 vCPU-hours.", "These runs were for 6 cuts of its faces together."]}}